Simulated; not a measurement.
{"formula": "Ca3Al2N4", "space_group": "C2/c", "property": "vacancy", "of": {"defect": "Ca vacancy", "site": ["Ca", "4e", 0, 0.1014, 0.25], "charge": 0}, "method": {"name": "r²SCAN supercell, relaxed in a fixed cell", "program": "dft", "known_error": "In 25 pure metals the vacancy's energy was 0.3 eV from the measured one on average and up to 1.1 eV off, and five vacancies other than O's in compounds with a gap were 0.2 to 1.1 eV too low; no alloy or metallic compound was checked, and of magnetic compounds only two oxides, whose O vacancies were 0.3 and 0.9 eV too high."}, "notes": ["It is in a supercell of 108 atoms that repeats every 10.6 Å.", "In the compound the chemical potential of Ca is at most its element's, and wherever it is lower, the vacancy costs less by as much.", "Only the neutral defect was calculated, though in a crystal with a gap a charged one may cost less.", "An element's sites are numbered in the order in which the structure lists them.", "The remaining notes are on the crystal's structure and ground state.", "The gap in r²SCAN is typically 20 to 30% too narrow, by our tests."], "caution": "Some of these results are doubtful; see the notes after them.", "structure": {"cell": {"a": 10.553, "b": 8.23, "c": 5.495, "beta": 92.14}, "sites": [["Ca", "4e", 0, 0.1014, 0.25], ["Ca", "8f", 0.1157, 0.362, 0.546], ["Al", "8f", 0.2047, 0.1187, 0.912], ["N", "8f", 0.1221, 0.319, 0.0194], ["N", "8f", 0.1632, 0.0734, 0.5817]], "relaxed_in": "r²SCAN", "starting_structure": "a measured one from the Crystallography Open Database"}, "values": {"formation_energy_with_its_atom_put_in_its_element_eV": 4.63, "the_same_with_no_atom_moved_eV": 6.39, "element_as": "fcc Ca (space group Fm-3m)", "change_of_net_moment_muB": null}, "ground_state": {"method": "r²SCAN", "program": "dft", "energy_above_hull_meV_per_atom": 0, "magnetic_order": "none"}, "notes_on_the_results": {"notes": ["Of the sites that DFT relaxed, the cheapest is Ca1.", "Relaxing moves the nearest atoms: 6 N by 0.07 to 0.18 Å outwards; 4 Al by 0.05 Å inwards on average; 2 Ca by 0.48 Å inwards. The only distance that shortens by 0.4 Å or more, to under 3.6 Å, is Ca–Ca, from 3.99 to 3.33 Å.", "It has no moment. A state with 1.7 μB lies 0.05 eV lower in this cell. It was set aside, since it lies higher once each has its estimated correction for band filling. That estimate is rough for such a vacancy, so its moment is unsure. The crystal's gap in r²SCAN is 2.96 eV, and the vacancy leaves 2.0 holes in the valence band or near it. Electrons or holes crowd the band of so small a cell, and an estimate of that, 0.27 eV, has been taken off the energy. Even so, the vacancy's energy can lie 0.5 eV from a lone one's.", "Many real oxides, nitrides and halides trap a hole on one or two anions beside a cation's vacancy, and a functional without exact exchange tends to spread it. So such a vacancy's empty levels may lie much deeper in the gap, and nothing here shows that it is a shallow acceptor.", "A learned potential (PET-OMat) gave DFT its first guesses, and found no other low minimum by pushing the atoms around this vacancy. From the undistorted crystal, DFT reached the same energy. Eight further starting structures for DFT had a new bond between two of the vacancy's anions. Those gave no clearly lower form. Also relaxed: Ca2, 0.52 eV higher (its largest move is Ca's 0.63 Å)."]}, "run_times": {"this_property": ["The learned potential PET-OMat, relaxations of a supercell with a vacancy (107 atoms, 2 defect positions): 84 s on 16 vCPUs (AMD EPYC).", "r²SCAN relaxation in a fixed cell, 25 runs (6 k-points): from 40 s (107 atoms, 4 steps) to 2.7 min (107 atoms, spin-polarised, 6 steps) on 16 vCPUs (AMD EPYC), summing to 42 min.", "r²SCAN single point, 27 runs (107 atoms): from 30 s (6 k-points) to 88 s (6 k-points, spin-polarised) on 16 vCPUs (AMD EPYC), summing to 28 min.", "r²SCAN single point, 4 runs: from 8 s (18 atoms, 36 k-points) to 11 min (107 atoms, 6 k-points, spin-polarised) on 4 vCPUs, summing to 16 min.", "Together these used 20 vCPU-hours.", "Its runs, timed or not, include those on the perfect crystal, but not any shared ones behind its element's energy."]}}